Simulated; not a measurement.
{"subject": "Diffusion of one Co adatom on one layer of pseudomorphic Pd on Cu(111)", "series": ["Adatoms on one layer of pseudomorphic Pd on Cu(111), in which the adatom changes", "Co adatoms on Cu(111), with a pseudomorphic cap beneath them, in which the cap changes"], "substrate": "The cell has Cu₄₈Pd₁₆ and one adatom, in 10.07 × 10.07 Å at 60°, and is 21.7 Å high. It was cut from the fcc crystal (a = 3.561 Å in r²SCAN+rVV10), with close-packed rows along x, and its lowest 32 atoms are held. The added element's arrangement is a chosen model, begun on the sites that continue the metal's own stacking, and wasn't compared with others, such as mixed, clustered or misfitted ones. The clean slab was relaxed in each semilocal method, also from one random shake, which found nothing lower by over 0.02 eV. No other reconstruction was tried, whatever the real face does.", "method": {"r²SCAN+rVV10": "Plane-wave PAW in the DFT code, with a cutoff of 510 eV (the middle of a smooth one), 3 × 3 k-points centred on Γ, Gaussian smearing of 0.15 eV extrapolated to zero, and a dipole correction. Spin is collinear, with a free moment. Each site and saddle is converged to 0.03 eV/Å on DFT's own forces, and each saddle's DFT curvature along its path is negative or nearly zero, unless a doubt says otherwise. Forces had an SCF tolerance of 1e-6 eV an atom, which is looser than the default. Each energy had the default, and the program's search for lower electronic states.", "PBEsol": "Converged in the same way at its own lattice constant (+0.1%), with a cutoff of 420 eV. r²SCAN+rVV10's points didn't give its barriers, so it had a search of its own, from those paths.", "RPBE": "Converged in the same way at its own lattice constant (+3.2%), with a cutoff of 420 eV. r²SCAN+rVV10's points didn't give its barriers, so it had a search of its own, from those paths.", "search": "The learned potential PET-OMat-S v1.0.0, corrected to this case's 103 r²SCAN+rVV10 points, proposed the structures. From 6 unlike places it found 9 sites and traced 12 paths between sites, and 4 exchanges with one surface atom, of which DFT followed the lowest if it came within about 0.6 eV of the hops. Every energy here is DFT's, but which sites a saddle joins, and the stability of each point in other directions, rest on that corrected potential.", "left_out": "The energies have no zero-point or thermal part, and no spin–orbit coupling. The cell is neutral, and the surface has no defects but those named."}, "known_errors": ["No measurement on a strained, capped, alloyed or partly covered metal was compared. Against 87 measured barriers on flat faces, mostly of metals, r²SCAN+rVV10's median error is 26% (0.08 eV), more often too high than too low, which misses our mark of 20%. Between cases that share an adatom or a substrate and differ by over 0.1 eV, it has the right order in 169 of 186 pairs, with a mean error of 47% of the mean difference. The measurements have errors too, and those of different laboratories sometimes differ severalfold. On the 67 that all three have, the median errors are 25% in r²SCAN+rVV10, 26% in PBEsol and 19% in RPBE.", "Against 26 measured adsorption energies of metal atoms, nearly all on metals, r²SCAN+rVV10's median error is 26% (0.53 eV; always guessing the measured median gives 15%), and it binds too strongly in 21. That misses our mark of 10%.", "A harder search from other starts, begun on another potential, was made for 24 random cases of this sort. It changed none of 31 barriers by over 0.03 eV, and 2 more had a value in only one of the searches. Rearranged structures are only met by chance, and it met one over 0.1 eV below the usual search's lowest in 1 of those cases. In one its lowest site was 1.6 eV (20%) higher.", "In 15 random cases on flat metals, two more layers with a finer k-mesh and more vacuum changed barriers by a mean of 0.01 eV (2% of their mean size) and at most 0.03 eV, and adsorption energies by a mean of 0.04 eV (1% or less of their mean size) and at most 0.14 eV. In 1 case the larger cell gave no barrier. In one more the two cells' lowest sites were unlike structures, 2.8 eV apart.", "In 11 random cases on flat metals, a wider cell changed barriers by a mean of 0.01 eV (3% of their mean size) and at most 0.07 eV, and adsorption energies by a mean of 0.04 eV (1% of their mean size) and at most 0.11 eV. In one more the two cells' lowest sites were unlike structures, 1.1 eV apart."], "meanings": "An adsorption energy is from the clean slab and the free atom, and is negative where the atom binds. A barrier for hopping is the highest saddle on the lowest route that was found from the adatom's lowest site to a copy of it, less that site's energy. A structure counts as rearranged, and not as a site, if an atom of the slab has left its place, or if the adatom lies over 2 Å below where it would touch the slab from above (by covalent radii). In an exchange the adatom takes a surface atom's place, and that atom becomes the adatom. Its barrier also counts from the lowest site.", "doubts": ["Some of these results are doubtful; see the notes after them."], "energies_eV": {"barrier for hopping, in the easiest direction": {"r²SCAN+rVV10": 0.186, "PBEsol": 0.258, "RPBE": 0.122}, "barrier for exchange with a surface atom": {"r²SCAN+rVV10": 0.694}, "adsorption energy": {"r²SCAN+rVV10": -3.438, "PBEsol": -3.641, "RPBE": -2.467}, "adsorption energy in the rearranged structure": {"r²SCAN+rVV10": -3.608}}, "agreement_between_methods": ["The barrier for hopping spans 0.136 eV among these 3 methods, or 72% of their mean size.", "The adsorption energy spans 1.174 eV among these 3 methods, or 37% of their mean size.", "They agree on the sign of each energy that more than one of them gives."], "rates_per_second": {"about": "At 25, 100, 250 and 400 °C, for crossing one copy of that saddle from the site that its barrier counts from, by transition-state theory with no tunnelling or recrossing. Every method takes r²SCAN+rVV10's prefactors, which treat the adatom alone, on a held slab, as a quantum harmonic oscillator. The prefactors haven't been checked against measurements, and an error of 0.1 eV in a barrier changes a rate 49-fold at 25 °C and 5.6-fold at 400 °C.", "hopping, in the easiest direction": {"prefactor": "2.2e12, 2.2e12, 2.2e12, 2.2e12 (from vibrations of 2.2, 4.2 and 5.8 THz at the site, and 3.8 and 6.1 THz across the saddle)", "note": "The barrier is under 3 kT from 250 °C in RPBE. The motion is then no longer by separate hops, and the rate is only a scale.", "r²SCAN+rVV10": "1.6e9, 6.9e9, 3.6e10, 9.0e10", "PBEsol": "9.7e7, 7.3e8, 7.3e9, 2.6e10", "RPBE": "1.9e10, 5.0e10, 1.5e11, 2.7e11", "fastest_over_slowest": "2.0e2, 69, 20, 10"}, "exchange with a surface atom": {"prefactor": "2.2e12, 2.2e12, 2.2e12, 2.2e12 (assumed to be that for hopping in the easiest direction, so these rates may be tenfold off or more)", "r²SCAN+rVV10": "4.2e0, 9.5e2, 4.6e5, 1.4e7"}}, "routes_in_r²SCAN+rVV10": {"barrier for hopping, in the easiest direction": "Routes of this height span the whole plane. On the corrected potential one of them has 8 moves, of 0.8, 0.5, 0.5, 0.8, 0.8, 0.5, 0.5 and 0.8 Å, and advances by (-3.8, 2.2) Å.", "barrier for exchange with a surface atom": "On the corrected potential the Pd atom that is pushed out ends 0.3 Å from where the adatom was."}, "sites_and_saddles_in_r²SCAN+rVV10": {"lowest site": {"nearest_neighbours_A": "1 Pd at 2.46, 1 Pd at 2.47, 2 Pd at 2.51", "height_over_the_clean_slab's_outermost_atom_A": 2.17, "most_displaced_atom_of_the_slab": "Pd, by 0.98 Å, with its neighbours 1 Co at 2.47, 2 Pd at 2.67, 4 Pd at 2.68 Å", "adatom's_Bader_charge_e": 0.48, "adatom's_Hirshfeld_moment_muB": 2.54, "cell's_moment_muB": 2.87, "change_in_the_work_function_eV": -0.52, "atoms_around_the_adatom_A": "Co 0.00 0.00 0.00; Pd -1.85 -1.07 -1.21; Pd 1.88 1.08 -1.18; Pd -0.60 1.08 -2.19; Pd 0.63 -1.06 -2.19; Pd -3.11 1.06 -2.18; Pd -0.64 -3.23 -2.18; Pd 0.67 3.24 -2.17; Pd 3.14 -1.05 -2.17"}, "saddle of the hop": {"energy_over_the_lowest_site_eV": 0.186, "nearest_neighbours_A": "1 Pd at 2.38, 2 Pd at 2.51, 1 Pd at 2.82", "height_over_the_clean_slab's_outermost_atom_A": 2.06, "most_displaced_atom_of_the_slab": "Pd, by 0.96 Å, with its neighbours 1 Co at 2.51, 1 Pd at 2.63, 1 Pd at 2.64, 2 Pd at 2.69, 1 Pd at 2.70, 1 Pd at 2.75 Å", "adatom's_Bader_charge_e": 0.48, "adatom's_Hirshfeld_moment_muB": 2.5, "cell's_moment_muB": 2.82, "change_in_the_work_function_eV": -0.42, "adatom's_rough_share_of_the_motion_along_the_path": 0.8, "atoms_around_the_adatom_A": "Co 0.00 0.00 0.00; Pd -0.26 0.45 -2.32; Pd -1.48 -1.69 -1.11; Pd 2.21 0.45 -1.11; Pd 0.99 -1.70 -2.02; Pd -1.47 2.54 -1.17; Pd -2.73 0.42 -2.06; Pd 0.99 2.59 -2.06"}, "saddle of the exchange": {"energy_over_the_lowest_site_eV": 0.694, "nearest_neighbours_A": "1 Pd at 2.34, 1 Pd at 2.40, 1 Pd at 2.47", "height_over_the_clean_slab's_outermost_atom_A": 1.94, "most_displaced_atom_of_the_slab": "Pd, by 2.02 Å, with its neighbours 1 Co at 2.34, 1 Pd at 2.64, 1 Pd at 2.67, 1 Pd at 2.70, 1 Pd at 2.74 Å", "adatom's_Bader_charge_e": 0.5, "adatom's_Hirshfeld_moment_muB": 2.5, "cell's_moment_muB": 3.29, "change_in_the_work_function_eV": -0.41, "adatom's_rough_share_of_the_motion_along_the_path": 0.46, "atoms_around_the_adatom_A": "Co 0.00 0.00 0.00; Pd 0.28 -2.32 -0.04; Pd -1.08 0.29 -2.13; Pd 1.45 0.22 -1.98; Pd -2.25 -1.61 -0.83; Pd 0.22 2.58 -1.88; Pd 2.77 -1.67 -0.84; Pd -2.31 2.72 -1.97; Pd -3.57 0.51 -1.97"}, "end of the exchange": {"place": "in the place of the atom that it pushed out", "nearest_neighbours_A": "1 Pd at 2.32, 1 Cu at 2.37, 1 Pd at 2.38, 1 Cu at 2.39, 1 Cu at 2.40, 1 Pd at 2.49, 1 Pd at 2.50, 1 Pd at 2.56, 1 Pd at 2.71, 1 Pd at 2.74", "height_over_the_clean_slab's_outermost_atom_A": -0.35, "most_displaced_atom_of_the_slab": "Pd, by 1.97 Å, with its neighbours 1 Co at 2.32, 1 Pd at 2.76, 1 Pd at 2.78, 1 Pd at 2.84 Å", "adatom's_Bader_charge_e": 0.45, "adatom's_Hirshfeld_moment_muB": 2.08, "cell's_moment_muB": 2.69, "change_in_the_work_function_eV": -0.25, "atoms_around_the_adatom_A": "Co 0.00 0.00 0.00; Pd 0.15 0.30 2.30; Cu -1.26 -0.69 -1.89; Pd -1.19 -2.03 0.34; Cu 1.31 -0.71 -1.87; Cu 0.03 1.51 -1.86; Pd 2.47 0.00 0.35; Pd -1.23 2.14 0.38; Pd 1.26 2.18 0.47; Pd 1.23 -2.05 1.28; Pd -2.41 0.04 1.30; Cu 0.05 -2.84 -1.82; Cu -2.48 1.47 -1.80; Cu 2.53 1.50 -1.82; Cu 0.03 -1.41 -3.87; Cu -1.23 0.77 -3.87; Cu 1.29 0.77 -3.87"}, "rearranged structure": {"energy_over_the_lowest_site_eV": -0.17, "nearest_neighbours_A": "2 Pd at 2.45, 1 Pd at 2.56, 1 Pd at 2.66, 1 Pd at 2.69, 1 Pd at 2.73, 1 Pd at 2.78", "height_over_the_clean_slab's_outermost_atom_A": 1.46, "most_displaced_atom_of_the_slab": "Pd, by 1.74 Å, with its neighbours 1 Co at 2.56, 1 Pd at 2.58, 1 Pd at 2.63, 1 Pd at 2.78, 2 Pd at 2.83, 1 Pd at 2.96 Å", "adatom's_Bader_charge_e": 0.51, "adatom's_Hirshfeld_moment_muB": 2.4, "cell's_moment_muB": 3.24, "change_in_the_work_function_eV": -0.24, "atoms_around_the_adatom_A": "Co 0.00 0.00 0.00; Pd -1.31 2.01 -0.45; Pd -0.01 -1.58 -1.87; Pd 1.31 -2.18 0.26; Pd 1.08 2.00 -1.39; Pd 2.25 -0.22 -1.45; Pd -2.28 -0.16 -1.49; Pd -1.51 -2.33 0.05; Cu -0.11 1.30 -3.52; Cu 1.25 -0.81 -3.77; Cu -1.36 -0.83 -3.76"}}, "in_the_other_searches": {"PBEsol": {"lowest site": {"nearest_neighbours_A": "2 Pd at 2.42, 2 Pd at 2.46", "size_of_the_adatom's_moment_muB": 2.26}, "saddle of the easiest hop": {"place": "an hcp hollow (above an atom of the second layer)", "nearest_neighbours_A": "1 Pd at 2.39, 1 Pd at 2.40, 1 Pd at 2.41", "size_of_the_adatom's_moment_muB": 2.27}}, "RPBE": {"lowest site": {"nearest_neighbours_A": "2 Pd at 2.50, 2 Pd at 2.54", "size_of_the_adatom's_moment_muB": 2.34}, "saddle of the easiest hop": {"place": "0.2 Å from a bridge", "nearest_neighbours_A": "2 Pd at 2.46, 1 Pd at 2.56", "size_of_the_adatom's_moment_muB": 2.35}}}, "clean_surface": {"work_function_eV": {"r²SCAN+rVV10": 5.15, "PBEsol": 5.27, "RPBE": 4.93}, "top_layer's_d_band_centre_from_the_Fermi_level_eV": {"r²SCAN+rVV10": {"Pd": -2.6}}}, "free_atom": {"moment_muB": {"r²SCAN+rVV10": 3.0, "PBEsol": 3.0, "RPBE": 3.0}}, "notes_on_the_results": {"doubts": ["r²SCAN+rVV10 converged on a lower minimum than the one given, which the search's last paths don't include, so it may have missed a lower site.", "The search met a structure in which the atom has gone beneath the surface, or displaced or reacted with its atoms, and which is 0.17 eV lower in r²SCAN+rVV10 and 0.08 eV lower in RPBE. So any barriers are those of a metastable adatom, and the barrier to that structure, which wasn't calculated, may be lower.", "At the lowest site one of the slab's atoms has moved by 1.0 Å, so the adatom is partly embedded or the surface has buckled under it."]}, "run_times": ["r²SCAN+rVV10 relaxation of a bulk metal in the DFT code (1 atoms): 8 s on 8 vCPUs (AMD EPYC).", "r²SCAN+rVV10 relaxation of a clean slab (64 atoms): 299 s on 16 vCPUs (AMD EPYC).", "search for sites and paths on the learned potential PET-OMat-S v1.0.0 (65 atoms): 622 s on 8 vCPUs (Intel Xeon).", "r²SCAN+rVV10 single points that steer the search in the DFT code, 23 runs (65 atoms): 170 to 1,350 s each on 16 vCPUs (AMD EPYC, Intel Xeon, Intel Xeon 6975P-C).", "search for sites and paths on the learned potential PET-OMat-S v1.0.0, corrected to the DFT points so far, 5 runs (65 atoms): 338 to 652 s each on 16 vCPUs (AMD EPYC).", "r²SCAN+rVV10 points that settle a minimum, and its search for lower states, in the DFT code, 7 runs (65 atoms): 471 to 1,619 s each on 16 vCPUs (AMD EPYC, AMD EPYC 9755).", "r²SCAN+rVV10 points that settle a saddle, and its search for lower states, in the DFT code, 5 runs (65 atoms): 986 to 1,842 s each on 16 vCPUs (AMD EPYC, Intel Xeon, Intel Xeon 6975P-C).", "search for sites and paths on the learned potential PET-OMat-S v1.0.0, corrected to the DFT points so far, 17 runs (65 atoms): 335 to 1,143 s each on 8 vCPUs (AMD EPYC, Intel Xeon).", "r²SCAN+rVV10 single point of a clean slab, with the search for lower states, in the DFT code (64 atoms): 451 s on 16 vCPUs (AMD EPYC).", "r²SCAN+rVV10 states of a free atom in the DFT code (1 atoms): 152 s on 8 vCPUs (AMD EPYC).", "r²SCAN+rVV10 single points for the adatom's vibrations in the DFT code, 2 runs (65 atoms): 1,795 to 1,868 s each on 16 vCPUs (AMD EPYC 9755, Intel Xeon Platinum 8488C).", "PBEsol relaxation of a bulk metal in the DFT code (1 atoms): 7 s on 8 vCPUs (AMD EPYC).", "PBEsol relaxation of a clean slab, 2 runs (64 atoms): 16 to 170 s each on 16 vCPUs (AMD EPYC).", "PBEsol single point of a clean slab, with the search for lower states, in the DFT code (64 atoms): 227 s on 16 vCPUs (AMD EPYC).", "PBEsol states of a free atom in the DFT code (1 atoms): 26 s on 8 vCPUs (AMD EPYC).", "PBEsol points that settle a minimum, and its search for lower states, in the DFT code (65 atoms): 256 s on 16 vCPUs (AMD EPYC).", "PBEsol points that settle a saddle, and its search for lower states, in the DFT code, 3 runs (65 atoms): 316 to 1,113 s each on 16 vCPUs (AMD EPYC, Intel Xeon).", "RPBE relaxation of a bulk metal in the DFT code (1 atoms): 6 s on 8 vCPUs (AMD EPYC).", "RPBE relaxation of a clean slab, 2 runs (64 atoms): 19 to 164 s each on 16 vCPUs (AMD EPYC).", "RPBE single point of a clean slab, with the search for lower states, in the DFT code (64 atoms): 226 s on 16 vCPUs (AMD EPYC).", "RPBE states of a free atom in the DFT code (1 atoms): 30 s on 8 vCPUs (AMD EPYC).", "RPBE points that settle a minimum, and its search for lower states, in the DFT code (65 atoms): 355 s on 16 vCPUs (Intel Xeon).", "RPBE points that settle a saddle, and its search for lower states, in the DFT code, 3 runs (65 atoms): 465 to 1,477 s each on 16 vCPUs (Intel Xeon).", "r²SCAN+rVV10 single points that steer the search in the DFT code, 2 runs (65 atoms): 15 to 34 s each on one H100.", "r²SCAN+rVV10 points that settle a minimum, and its search for lower states, in the DFT code (65 atoms): 60 s on one H100.", "r²SCAN+rVV10 points that settle a saddle, and its search for lower states, in the DFT code, 2 runs (65 atoms): 57 to 82 s each on one H100.", "PBEsol points that settle a saddle, and its search for lower states, in the DFT code, 3 runs (65 atoms): 45 to 57 s each on one H100.", "PBEsol single points that steer the search in the DFT code, 3 runs (65 atoms): 16 to 21 s each on one H100.", "PBEsol points that settle a minimum, and its search for lower states, in the DFT code, 2 runs (65 atoms): 48 to 57 s each on one H100.", "RPBE points that settle a saddle, and its search for lower states, in the DFT code, 3 runs (65 atoms): 42 to 71 s each on one H100.", "RPBE single points that steer the search in the DFT code, 4 runs (65 atoms): 14 to 29 s each on one H100.", "RPBE points that settle a minimum, and its search for lower states, in the DFT code, 3 runs (65 atoms): 41 to 71 s each on one H100."]}